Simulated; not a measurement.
{"formula": "Cs4AgIBr2", "space_group": "P2/m", "property": "effective masses", "method": {"name": "r²SCAN+rVV10 without spin–orbit coupling or phonons, as the bare bands' conductivity masses, averaged over each edge's carriers at 300 K", "program": "The DFT code and BoltzTraP2 26.3.1", "known_error": "We have no test on bands as narrow as its holes', whose masses depend strongly on the functional, and whose real carriers often hop as small polarons, while in our tests the electrons' masses of 12 semiconductors were 8% off HSE06's."}, "notes": ["A carrier's mass is the harmonic mean over directions.", "The distance to the next band is the least at one k-point, among the states within 0.1 eV of the edge.", "Values are capped at 50 mₑ. A heavier mass is only rough, and the interpolation's noise can make it far too light.", "Coordinates of k are in the reciprocal axes of the conventional cell.", "The remaining notes are on the crystal's structure and ground state.", "r²SCAN+rVV10 puts Cu's and Ag's filled d levels too high, so such a compound's gap is typically 1 to 2 eV too narrow, and can close."], "values": {"electron_mass_mₑ": 0.73, "electron_masses_by_direction_mₑ": {"at 4° from [101]": 0.54, "along b": 0.61, "at 4° from [10−1]": 1.6}, "electron_density_of_states_mass_mₑ": 0.86, "effective_density_of_conduction_states_at_300_K_per_cm3": 2e+19, "conduction_bottom_at": "zone-boundary point k = (0, 0, 0.5)", "distance_to_the_next_conduction_band_eV": 0.4, "hole_mass_mₑ": 3.4, "hole_masses_by_direction_mₑ": {"along b": 1.3, "at 12° from [10−1]": 15, "at 12° from [101]": "over 50"}, "hole_density_of_states_mass_mₑ": 4.9, "effective_density_of_valence_states_at_300_K_per_cm3": 2.7e+20, "valence_top_at": "zone-boundary point k = (0, 0.5, 0.5)", "distance_to_the_next_valence_band_eV": 2.04}, "structure": {"cell": {"a": 9.063, "b": 5.213, "c": 9.088, "beta": 109.25}, "sites": [["Cs", "2m", 0.2415, 0, 0.7343], ["Cs", "2n", 0.252, 0.5, 0.264], ["Ag", "1a", 0, 0, 0], ["I", "1e", 0.5, 0.5, 0], ["Br", "1f", 0, 0.5, 0.5], ["Br", "1g", 0.5, 0, 0.5]], "relaxed_in": "r²SCAN+rVV10", "starting_structure": "a calculated one from the Alexandria database"}, "ground_state": {"method": "r²SCAN+rVV10", "program": "dft", "energy_above_hull_meV_per_atom": 97, "magnetic_order": "none"}, "notes_on_the_results": {"notes": ["Holes, whose edge lies at the zone-boundary point k = (0, 0.5, 0.5): 1.26 mₑ along b, 15.0 at 12° from [10−1] and 89 at 12° from [101], with a harmonic mean of 3.45. Their density-of-states mass, with all bands and valleys, is 4.85 mₑ. At the edge's own wavevector, the next band lies 2.19 eV lower. Among the states within 0.1 eV of the edge, that vertical distance falls to about 2.04 eV."]}, "run_times": {"this_property": ["r²SCAN+rVV10 single point with band energies, 5 runs (8 atoms, 32 k-points): from 6 s (bands at 40 k-points) to 17 s (bands at 320 k-points) on 16 vCPUs (Intel Xeon), summing to 67 s.", "r²SCAN+rVV10 single point with band energies (8 atoms, 32 k-points, bands at 20 k-points): 15 s on 4 vCPUs (Intel Xeon).", "BoltzTraP2, band interpolation and Boltzmann transport (8 atoms, 3 bands, 556 irreducible k-points): 10 s on 4 vCPUs (AMD EPYC).", "Together these used 20 vCPU-minutes."]}}